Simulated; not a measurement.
{"formula": "NaBa4Sb3O12", "space_group": "Im-3m", "property": "relaxed structure and ground state", "method": {"name": "RPBE", "program": "dft", "in_general": "The crystal is relaxed with density functional theory in a plane-wave PAW code, using RPBE, a GGA functional, with spin. DFT starts from a learned potential's guess (PET-MAD or PET-OMat) where that lies near the starting structure, and from the starting structure too where the guess goes far. A few collinear magnetic orders are tried wherever a moment survives, and the relaxation keeps the starting symmetry unless such an order lowers it. All this is at 0 K, for perfectly ordered crystals, without zero-point energy, spin–orbit coupling, a Hubbard U or long-range dispersion forces."}, "structure": {"cell": {"a": 8.495}, "sites": [["Na", "2a", 0, 0, 0], ["Ba", "8c", 0.25, 0.25, 0.25], ["Sb", "6b", 0, 0.5, 0.5], ["O", "12d", 0.25, 0, 0.5], ["O", "12e", 0.2739, 0, 0]], "relaxed_in": "RPBE", "starting_structure": "a measured one from the Crystallography Open Database", "before_relaxation": {"space_group": "Im-3m", "cell": {"a": 8.279}, "sites": [["Na", "2a", 0, 0, 0], ["Ba", "8c", 0.25, 0.25, 0.25], ["Sb", "6b", 0, 0.5, 0.5], ["O", "12d", 0.25, 0, 0.5], ["O", "12e", 0.2714, 0, 0]]}}, "values": {"volume_Å3_per_atom": 15.33, "density_g_per_cm3": 6.12, "formation_energy_eV_per_atom": -1.923, "band_gap_eV": 1.52, "magnetic_order": "none"}, "measured": ["Measured at 298 K: a = 8.279 Å (Reis and Jacobson, Acta Crystallographica C, 1993; COD 2001366). The relaxed volume is 8.0% larger. In the measured cell, the relaxed fractional coordinates put every atom within 0.03 Å of its measured place."], "notes_on_the_results": {"notes": ["Relaxed NaBa₄Sb₃O₁₂: space group Im-3m, 20 atoms in the primitive cell, 15.33 Å³ per atom, 6.12 g/cm³", "Neighbours: Na has 6 O at 2.33 Å [NaO₆ octahedron]. Ba has 12 O (6 at 3.00 and 6 at 3.01 Å) [BaO₁₂ cuboctahedron]. Sb has 6 O (2 at 1.92 and 4 at 2.12 Å). O1 has 2 Sb at 2.12 Å (180° apart) and 4 Ba at 3.00 Å. O2 has 1 Sb at 1.92 Å, 1 Na at 2.33 Å and 4 Ba at 3.01 Å. The shortest Na–Ba distance is 3.68 Å and Ba–Sb 3.68 Å.", "Formation energy: −1.923 eV per atom, from bcc Na (space group Im-3m), bcc Ba (space group Im-3m), rhombohedral Sb (space group R-3m) and O₂ molecules.", "Magnetism: no moments survive from a start with parallel spins.", "Band gap (RPBE): 1.52 eV. Whether it is direct is left open, since the calculated cell is nearly 4 copies of a smaller one, whose bands it folds together."]}, "run_times": {"this_calculation": ["RPBE single point, 2 runs (20 atoms): 8 s (5×5×5 k-mesh) and 22 s (32 k-points, spin-polarised) on 4 vCPUs (Intel Xeon).", "RPBE relaxation (20 atoms, 32 k-points, 5 steps): 33 s on 4 vCPUs (Intel Xeon).", "RPBE single point with band energies, 2 runs (20 atoms, 3×3×3 k-mesh): 8 s (bands at 4 k-points) and 14 s (bands at 20 k-points) on 4 vCPUs (Intel Xeon).", "Together these used 5.7 vCPU-minutes."]}}